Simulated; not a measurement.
{"formula": "Sc3MnGa3", "space_group": "C2/m", "property": "magnetic ground state among collinear orders", "method": {"name": "r²SCAN", "program": "dft", "known_error": "On metals of V to Ni other than oxides and halides in our tests, it told rightly whether a magnet has a net moment or is an antiferromagnet in 82 of 96, made strong magnets' net moments 14% too large on average, and gave moments to 13 of 22 that have no magnetic order. Its competing phases and elements may have used any of our builds. Put on one zero, their energies agreed within 0.13 meV per atom in nine of ten, but about one magnetic run in fifty ended in another state."}, "notes": ["The moments are spins alone, and a site's is that within a sphere whose radius is about 0.4 of its atom's shortest bond.", "A label such as Sc1 counts that element's sites, in the structure's order.", "Moments that are too large can reverse the polarisation's sign, as they do in iron.", "In our tests r²SCAN made most magnetic metals' net moments too large, a few by over half. A weak moment can be several times too large, and even a large one may not be real."], "caution": "Some of these results are doubtful; see the notes after them.", "values": {"magnetic_order": "ferromagnetic", "kind_of_order_is_decided_in_this_method": true, "net_moment_μB_per_formula_unit": 2.85, "magnetisation_T": 0.25, "site_moments_μB": {"Sc1": -0.19, "Sc2": -0.05, "Sc3": -0.18, "Mn": 3.55, "Ga1": -0.06}, "spin_polarisation_at_fermi_level_percent": -10, "list_of_orders": [{"order": "parallel spins", "energy_meV_per_magnetic_atom": 0}, {"order": "spins opposed in none of the Mn–Mn pairs at 3.33 Å, none at 5.20 Å and all at 10.08 Å", "energy_meV_per_magnetic_atom": 6.2}, {"order": "spins opposed in all of the Mn–Mn pairs at 3.33 Å, all at 5.20 Å and none at 10.08 Å", "energy_meV_per_magnetic_atom": 29}, {"order": "spins opposed in all of the Mn–Mn pairs at 3.33 Å, all at 5.20 Å and all at 10.08 Å", "energy_meV_per_magnetic_atom": 31}]}, "structure": {"cell": {"a": 10.372, "b": 4.124, "c": 13.27, "beta": 109.45}, "sites": [["Sc", "4i", 0.0216, 0, 0.3782], ["Sc", "4i", 0.1036, 0, 0.9221], ["Sc", "4i", 0.2356, 0, 0.2262], ["Mn", "4i", 0.2619, 0, 0.6012], ["Ga", "4i", 0.3714, 0, 0.4527], ["Ga", "4i", 0.3863, 0, 0.9252], ["Ga", "4i", 0.4769, 0, 0.7696]], "relaxed_in": "r²SCAN", "starting_structure": "a calculated one from the Alexandria database"}, "ground_state": {"method": "r²SCAN", "program": "dft", "energy_above_hull_meV_per_atom": 24}, "notes_on_the_results": {"notes": ["By their coarse meshes of k-points, the list's energies can be several meV off.", "The polarisation is averaged over about 0.1 eV, and is negative since it favours the minority spin.", "This is the lowest state found from 15 collinear starts. The list's distances and energies, per Mn, are from rougher runs with fewer k-points, on the structure relaxed from parallel spins. With the full k-points, and relaxed only where that promised a gain, the best other state lies 6.9 meV per Mn higher. The list leaves out further states, from +33 up."]}}